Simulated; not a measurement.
{"material": "amorphous SiO₂/largely crystalline HfO₂ with an oxide layer of 75% Nd and 25% Mo", "family": "dipole layers between amorphous silica and largely crystalline hafnia", "design": {"dopant": "Nd", "codopant": "Mo", "share": 25}, "added_cations_1e14_per_cm2": {"Mo": 1.81, "Nd": 5.44}, "method": "Learned potentials made this structure. NEP89 quenched the two films, and PET-MAD relaxed them, and then, with every mass set to 25 u, melted the middle of the stack at 5000 K, held it at 3200 K for 4.5 ps, cooled it to 1400 K in 9 ps and then to 100 K, and relaxed it. r²SCAN in our DFT code at 500 eV (PAW, Γ point, dipole correction) then relaxed it for up to 12 steps, towards 0.12 eV/Å. Atoms tagged 0 stayed where the potentials put them, and those tagged 2 moved as one body. The undoped stacks' and crystalline oxides' values were calculated beforehand in our DFT code, with the same PAW files. A threshold shift is the vacuum step of a blank, which is the same stack with a layer of HfO₂, less this stack's. The learned potential is poor for open 4f shells, so it melted La in place of Nd, and only the DFT relaxation tells the two apart. There Nd is trivalent, with its 4f electrons held in the core, so their levels are left out of the gap.", "check_against_measurements": {"summary": "This method missed its check against measured shifts twice. At first, against the stack with no layer, only three of La, Al, Y, Mg and Sc had the right sign, where four were asked. The blank was brought in after that, and Ti, Ta, Sr and three lanthanides were tried, the last with Y standing in for them in the melt. Differences between layers were then 0.32 V off (root mean square), where 0.25 was allowed and predicting no change gives 0.44. Against the blank, ten of the 11 shifts were too negative, and two of the three measured as positive weren't reproduced. The most negative shift was about twice the largest reported for it, and for the four new elements with negative measured shifts, differences were no better than predicting none. So the check supports a large change's direction, and not its size. Most measured doses are unknown, and two values are inferred from abstracts. The other elements, and the gap, thickness and energy, are unchecked.", "properties": {"threshold shift": {"bar": "missed, with differences between layers 0.32 V off, where 0.25 was allowed and predicting no change gives 0.44, and two of three measured positive shifts not reproduced", "least_change_taken_as_resolved": "0.75 V"}}}, "limits": "There is no silicon channel, gate metal or fixed charge, and the layer was put at the interface by hand. The potentials have no explicit long-range electrostatics. PET-MAD's energies favour large dipoles more than r²SCAN's do, so it probably exaggerates differences between layers. The slab's free faces can set its gap. The melt's height is fixed by an assumed volume for each oxide, which the added thickness mostly repeats.", "caution": "Some of these results are doubtful; see the notes after them.", "zero_of_the_shifts": "The blank only adds HfO₂ to HfO₂, which should shift nothing, yet its vacuum step lies 0.26 ± 0.05 V from that of the stack with no layer, for an unknown cause. So the zero of these shifts is unsure by about that much, and those from the blank were mostly more negative than the measured ones.", "cells": 126, "threshold_shift_V": {"mean": -0.444, "standard_error": 0.076}, "added_thickness_angstrom": {"mean": 3.155, "standard_error": 0.023}, "slab_gap_r2SCAN_plus_HSE06_opening_eV": {"mean": 3.642, "standard_error": 0.045}, "energy_per_cation_from_crystalline_oxide_eV": {"mean": -0.386, "standard_error": 0.032}, "single_cells_shifts_V": [0.79, -1.38, -0.72, -0.97, -0.89, -0.05, -0.57, -3.29, -0.42, -1.81, -1.21, -1.2, 0.44, 0.26, -0.05, -0.47, -2.27, 0.55, 0.96, -0.39, -0.88, 0.14, -0.49, -0.17, -0.36, -0.46, -0.71, -0.89, -1.04, -0.62, 1.06, -2.01, -0.84, -0.56, -0.13, 0.52, -0.56, 0.6, 0.43, -0.82, -1.35, -0.25, -1.0, 0.54, -0.76, 1.6, 0.66, 0.89, -0.15, -1.16, -1.31, 0.22, -0.56, -0.48, 0.37, -0.37, -1.05, -0.77, 1.0, -1.04, -0.94, 0.3, 0.87, -1.05, -2.2, -1.91, -0.73, -0.52, -0.96, -0.03, 0.19, 0.1, 0.41, -0.32, -0.4, -1.03, -1.12, -0.35, -0.77, -1.2, -0.77, -1.02, -0.3, -0.77, -0.62, -1.46, 1.15, -0.79, -1.23, -1.68, 0.72, -0.67, -0.44, 0.42, -0.67, -0.88, 0.36, -2.33, -0.69, -0.28, 1.35, 0.9, 1.15, -0.42, -0.58, 0.16, -0.45, -0.3, 0.05, -0.67, 0.19, -1.15, -0.3, -0.59, 0.66, -0.68, -2.23, -1.11, -1.11, 0.16, 0.96, -1.22, 0.71, -0.57, -1.04, -0.78], "report": "Means over 126 cells, each ± its standard error. Learned potentials melted, quenched and relaxed them, and r²SCAN relaxed their middles further.\nLeft out: 2 because the gap was under 0.2 eV.\nThreshold shift from the blank: −0.44 ± 0.08 V. Single cells scatter by 0.85 V, with quartiles of −0.97, −0.56 and +0.16 V.\nThat is a dipole of −0.16 ± 0.03 D for each added cation, counted positive where the hafnia's side is positive.\nFrom the stack with no layer, the shift would be −0.18 ± 0.08 V. The check against measurements didn't settle which zero is better.\nFormal ionic charges on the same atoms, with no electronic screening, would give −0.42 ± 0.37 V from the blank.\nIn 4 of the cells, HSE06 at fixed atoms moves the shift by −0.02 ± 0.03 V. That isn't included.\nNo measured shift was compared for Mo.\nNo measured shift was compared for Nd.\nMo: effective coordination number 4.2, with Mo–O bonds of 1.80 Å. Of its oxygens, 14% also bind Si and 36% Hf. Its depths have a standard deviation of 1.3 Å.\nNd: effective coordination number 5.5, with Nd–O bonds of 2.39 Å. Of its oxygens, 37% also bind Si and 53% Hf. Its depths have a standard deviation of 2.2 Å.\nAgainst the stack with no layer, Si–O–Si bridges change by −1.2 ± 0.2 a cell, and oxygens on just one Si by +2.6 ± 0.4. Against the blank, whose HfO₂ itself opens about two bridges, they change by +0.8 ± 0.2 and −1.5 ± 0.4.\nThickness added to the stack with no layer: +3.15 ± 0.02 Å. The melt was held 3.23 Å taller, by an assumed 44.5 Å³ for each added cation with its oxygen, so this thickness mostly repeats an input.\nGap of the whole slab: 3.64 ± 0.04 eV, against 5.09 in the blank. It is r²SCAN's mean of 2.56 eV, plus the 1.08 eV that HSE06 adds in 4 of the cells.\nIn r²SCAN the highest filled state lies 95% on O, with 28% in the two unmelted outer layers. In r²SCAN the lowest empty state lies 57% on Mo, 39% on O, with 0% in the two unmelted outer layers. A state's shares are as our DFT code divides it among the atoms, and another division would give other shares.\nEnergy to take in a cation from MoO₃ (space group 52, relaxed in r²SCAN in VASP) and Nd₂O₃ (space group 206, relaxed in r²SCAN in VASP): −0.39 ± 0.03 eV. It includes what the fast quench leaves in the glass.\nThe learned potential is poor for open 4f shells, so it melted La in place of Nd, and only the DFT relaxation tells the two apart. There Nd is trivalent, with its 4f electrons held in the core, so their levels are left out of the gap.\nr²SCAN's root mean square force on the melted atoms was 0.29 eV/Å before it relaxed them. The largest force left in a cell has a median of 0.11 eV/Å, and is at most 4.86.", "notes_on_the_results": {"known_limit": "Where our DFT code holds a lanthanide's 4f shell in the core, it uses pslibrary's PAW files with an added f projector. That projector was set by agreement with VASP, so a repeat in VASP isn't wholly independent. "}, "run_times": ["melt and quench of 2 cells with the learned potential PET-MAD, 64 runs (167 atoms): 3,159 to 6,174 s each on 4 vCPUs (AMD EPYC).", "r²SCAN relaxation in our DFT code, 128 runs (167 atoms): 173 to 892 s each on 16 vCPUs (AMD EPYC, Intel Xeon).", "HSE06 single point in our DFT code, 4 runs (167 atoms): 528 to 905 s each on 16 vCPUs (AMD EPYC)."]}